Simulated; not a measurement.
{"formula": "Y2Hf2O7", "space_group": "Fd-3m", "property": "electric field gradients and quadrupole couplings", "method": {"name": "r²SCAN", "program": "dft", "known_error": "In our tests on 74 crystals, 83 quadrupole couplings of various elements lay typically 10% from the measured ones, and within 25% four times in five, though small ones can be far off."}, "notes": ["The gradients are for atoms at rest. Vzz is the tensor's principal value of largest size. A coupling is the size of eQVzz/h, for the isotope's tabulated quadrupole moment Q (Stone, IAEA, INDC(NDS)-0833, 2021). A site's number counts its element's sites in the structure's order.", "Spin–orbit coupling is left out, which can move the gradients at and beside Hf. In our tests it moved some heavy elements' by next to nothing, and Bi's in Bi₂Se₃ by over half.", "The remaining notes are on the crystal's structure and ground state.", "The gap in r²SCAN is typically 20 to 30% too narrow, by our tests."], "values": {"sites": {"Y": {"Vzz_1e21_V_per_m2": -10.1, "asymmetry": 0.0}, "Hf": {"Vzz_1e21_V_per_m2": 38.8, "asymmetry": 0.0, "isotope": "177Hf", "quadrupole_coupling_size_MHz": 3164, "highest_NQR_line_MHz": 678}, "O1": {"Vzz_1e21_V_per_m2": 0.0}, "O2": {"Vzz_1e21_V_per_m2": 3.01, "asymmetry": 0.79, "Vzz_axis": "along ⟨100⟩", "isotope": "17O", "quadrupole_coupling_size_MHz": 1.86, "highest_NQR_line_MHz": 0.509}}}, "structure": {"origin_choice": 2, "cell": {"a": 10.457}, "sites": [["Y", "16c", 0, 0, 0], ["Hf", "16d", 0.5, 0.5, 0.5], ["O", "8a", 0.125, 0.125, 0.125], ["O", "48f", 0.4117, 0.125, 0.125]], "relaxed_in": "r²SCAN", "starting_structure": "a calculated one from the Materials Project"}, "ground_state": {"method": "r²SCAN", "program": "dft", "energy_above_hull_meV_per_atom": 34, "magnetic_order": "none"}, "notes_on_the_results": {"notes": ["By Löwdin's projections, O2's p orbital along the axis of Vzz holds 1.65 electrons, and the two across it 1.69 each on average. These counts move charge from anions to cations, so they compare only between sites with like neighbours, and to about 0.03 electron. In our tests an imbalance of under 0.2 electron followed the gradient poorly."]}, "run_times": {"this_property": ["r²SCAN single point with electric field gradients (22 atoms, 5×5×5 k-mesh): 9 s on 4 vCPUs (AMD EPYC).", "r²SCAN single point (22 atoms, 5×5×5 k-mesh): 10 s on 4 vCPUs (AMD EPYC).", "Together these used 76 vCPU-seconds."]}}